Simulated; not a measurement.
{"formula": "LaScAu", "space_group": "P4/nmm", "property": "Mössbauer parameters", "of": {"nucleus": "197Au"}, "method": {"name": "r²SCAN", "program": "dft", "known_error": "Those of linear gold(I) were 11 to 38% too small, and those of square-planar gold(III) up to 1.9 mm/s off, most of all where the measured one is near zero."}, "notes": ["Spin–orbit coupling is left out, which can move the gradients at and beside Au. In our tests it moved some heavy elements' by next to nothing, and Bi's in Bi₂Se₃ by over half.", "The line was fitted to shifts from −1.47 to +2.45 mm/s, so one outside that range may be further off."], "structure": {"origin_choice": 2, "cell": {"a": 4.737, "c": 7.09}, "sites": [["La", "2c", 0.25, 0.25, 0.3784], ["Sc", "2a", 0.75, 0.25, 0], ["Au", "2c", 0.25, 0.25, 0.7938]], "relaxed_in": "r²SCAN", "starting_structure": "a calculated one from the Open Quantum Materials Database"}, "values": {"sites": {"Au": {"isomer_shift_mm_per_s": null, "quadrupole_splitting_mm_per_s": 1.26, "Vzz_1e21_V_per_m2": 11.9, "asymmetry": 0, "Vzz_axis": "along c (towards a neighbouring La)"}}}, "ground_state": {"method": "r²SCAN", "program": "dft", "energy_above_hull_meV_per_atom": 0, "magnetic_order": "none"}, "notes_on_the_results": {"notes": ["The parameters are for atoms at rest. Velocities are for the γ ray of 77.3 keV. The splitting has the sign of eQVzz, for the ground level's tabulated quadrupole moment Q of +547 mb (Stone, IAEA, INDC(NDS)-0833, 2021).", "At Au the isomer shift comes out as +6.95 mm/s.", "By Löwdin's projections in the DFT code, Au's d orbitals hold 9.50 electrons, and dxy + dx²−y² − (dxz + dyz)/2 − dz² is +0.02, with z along the axis of Vzz. These counts move charge from anions to cations, so they compare only between sites with like neighbours, and to about 0.03 electron. A positive imbalance makes Vzz more positive, but uneven p orbitals, which aren't counted, often outweigh it.", "The isomer shift is against a source in Pt, from the density at the nucleus by a straight line that is fitted to the measured shifts of 12 sites. It misses those by nearly a fifth of their range, so the shift isn't given as a value."]}, "run_times": {"this_property": ["r²SCAN single point with electric field gradients (6 atoms, 2,304 k-points): 79 s on 4 vCPUs (Intel Xeon).", "r²SCAN single point with electric field gradients on a coarser k-mesh as a check (6 atoms, 1,210 k-points): 46 s on 4 vCPUs (Intel Xeon).", "r²SCAN single point (6 atoms, 576 k-points): 25 s on 4 vCPUs (AMD EPYC).", "Together these used 10 vCPU-minutes."]}}